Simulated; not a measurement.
{"formula": "Ni10Ga3Al3", "space_group": "Pm", "property": "electric field gradients and quadrupole couplings", "method": {"name": "r²SCAN", "program": "our DFT code", "known_error": "In our tests on 74 crystals, 83 quadrupole couplings of various elements lay typically 10% from the measured ones, and within 25% four times in five, though small ones can be far off."}, "notes": ["The gradients are for atoms at rest. Vzz is the tensor's principal value of largest size. A coupling is the size of eQVzz/h, for the isotope's tabulated quadrupole moment Q (Stone, IAEA, INDC(NDS)-0833, 2021). A site's number counts its element's sites in the structure's order."], "structure": {"cell": {"a": 4.982, "b": 3.696, "c": 9.965, "beta": 96.09}, "sites": [["Ni", "1a", 0, 0, 0], ["Ni", "1a", 0.001, 0, 0.4992], ["Ni", "1a", 0.0018, 0, 0.2496], ["Ni", "1a", 0.0036, 0, 0.7486], ["Ni", "1a", 0.5014, 0, 0.7499], ["Ni", "1a", 0.5021, 0, 0.2505], ["Ni", "1b", 0.2754, 0.5, 0.3867], ["Ni", "1b", 0.2756, 0.5, 0.8866], ["Ni", "1b", 0.7272, 0.5, 0.1134], ["Ni", "1b", 0.7281, 0.5, 0.6122], ["Ga", "1a", 0.498, 0, 0.0013], ["Ga", "1a", 0.5015, 0, 0.4999], ["Ga", "1b", 0.7825, 0.5, 0.8591], ["Al", "1b", 0.2216, 0.5, 0.1405], ["Al", "1b", 0.2222, 0.5, 0.6385], ["Al", "1b", 0.7816, 0.5, 0.3598]], "relaxed_in": "r²SCAN", "starting_structure": "a calculated one from the Materials Project"}, "values": {"sites": {"Ni1": {"Vzz_1e21_V_per_m2": -3.52, "asymmetry": 0.37, "isotope": "61Ni", "quadrupole_coupling_size_MHz": 13.8, "highest_NQR_line_MHz": 7.05}, "Ni2": {"Vzz_1e21_V_per_m2": -3.68, "asymmetry": 0.41, "isotope": "61Ni", "quadrupole_coupling_size_MHz": 14.4, "highest_NQR_line_MHz": 7.4}, "Ni3": {"Vzz_1e21_V_per_m2": 3.01, "asymmetry": 0.33, "isotope": "61Ni", "quadrupole_coupling_size_MHz": 11.8, "highest_NQR_line_MHz": 6.0}, "Ni4": {"Vzz_1e21_V_per_m2": 2.93, "asymmetry": 0.47, "isotope": "61Ni", "quadrupole_coupling_size_MHz": 11.5, "highest_NQR_line_MHz": 5.94}, "Ni5": {"Vzz_1e21_V_per_m2": -3.62, "asymmetry": 0.35, "isotope": "61Ni", "quadrupole_coupling_size_MHz": 14.2, "highest_NQR_line_MHz": 7.24}, "Ni6": {"Vzz_1e21_V_per_m2": -3.58, "asymmetry": 0.42, "isotope": "61Ni", "quadrupole_coupling_size_MHz": 14.0, "highest_NQR_line_MHz": 7.22}, "Ni7": {"Vzz_1e21_V_per_m2": -1.89, "asymmetry": 0.28, "isotope": "61Ni", "quadrupole_coupling_size_MHz": 7.4, "highest_NQR_line_MHz": 3.75}, "Ni8": {"Vzz_1e21_V_per_m2": -2.05, "asymmetry": 0.19, "isotope": "61Ni", "quadrupole_coupling_size_MHz": 8.04, "highest_NQR_line_MHz": 4.04}, "Ni9": {"Vzz_1e21_V_per_m2": -1.96, "asymmetry": 0.23, "isotope": "61Ni", "quadrupole_coupling_size_MHz": 7.66, "highest_NQR_line_MHz": 3.86}, "Ni10": {"Vzz_1e21_V_per_m2": -1.98, "asymmetry": 0.23, "isotope": "61Ni", "quadrupole_coupling_size_MHz": 7.76, "highest_NQR_line_MHz": 3.92}, "Ga1": {"Vzz_1e21_V_per_m2": 5.6, "asymmetry": 0.28, "isotope": "69Ga", "quadrupole_coupling_size_MHz": 23.1, "highest_NQR_line_MHz": 11.7}, "Ga2": {"Vzz_1e21_V_per_m2": 5.13, "asymmetry": 0.1, "isotope": "69Ga", "quadrupole_coupling_size_MHz": 21.2, "highest_NQR_line_MHz": 10.6}, "Ga3": {"Vzz_1e21_V_per_m2": 1.84, "asymmetry": 0.08, "isotope": "69Ga", "quadrupole_coupling_size_MHz": 7.59, "highest_NQR_line_MHz": 3.8}, "Al1": {"Vzz_1e21_V_per_m2": 0.48, "asymmetry": 0.1, "Vzz_axis": "at 47° to its shortest bond (to Ni)", "isotope": "27Al", "quadrupole_coupling_size_MHz": 1.69, "highest_NQR_line_MHz": 0.507}, "Al2": {"Vzz_1e21_V_per_m2": 0.49, "asymmetry": 0.0, "Vzz_axis": "at 47° to its shortest bond (to Ni)", "isotope": "27Al", "quadrupole_coupling_size_MHz": 1.73, "highest_NQR_line_MHz": 0.52}, "Al3": {"Vzz_1e21_V_per_m2": 0.51, "asymmetry": 0.16, "Vzz_axis": "at 46° to its shortest bond (to Ni)", "isotope": "27Al", "quadrupole_coupling_size_MHz": 1.81, "highest_NQR_line_MHz": 0.542}}}, "ground_state": {"method": "r²SCAN", "program": "our DFT code", "energy_above_hull_meV_per_atom": 1, "magnetic_order": "none"}, "notes_on_the_results": {"notes": ["By Löwdin's projections, Al1's p orbital along the axis of Vzz holds 0.79 electrons, and the two across it 0.83 each on average; Al2's p orbital along the axis of Vzz holds 0.78 electrons, and the two across it 0.83 each on average; Al3's p orbital along the axis of Vzz holds 0.79 electrons, and the two across it 0.83 each on average. These counts move charge from anions to cations, so they compare only between sites with like neighbours, and to about 0.03 electron. In our tests an imbalance of under 0.2 electron followed the gradient poorly.", "The gradient at Ni1, Ni2, Ni3, Ni4, Ni5, Ni6, Ni7, Ni8, Ni9 and Ni10 is less sure than the known error says. In our repeats of gradients over 0.3 × 10²¹ V/m² that passed our other checks, our DFT code's and VASP's sizes differed by over a quarter at 17 of 48 sites of Ni and 12 of 44 of Ir, against 4% of all others.", "At Ni1, Ni2, Ni3, Ni4, Ni5, Ni6, Ni7, Ni8, Ni9, Ni10, Ga1, Ga2 and Ga3, a coarser mesh of k-points may change the gradient by up to a quarter, or by 0.04 × 10²¹ V/m² where it is small."]}, "run_times": {"this_property": ["Our DFT code, r²SCAN single point with electric field gradients, 2 runs (16 atoms): 51 s (504 k-points) and 88 s (1,000 k-points) on 16 vCPUs (AMD EPYC).", "Our DFT code, r²SCAN single point (16 atoms, 504 k-points): 67 s on 16 vCPUs (AMD EPYC).", "Together these used 55 vCPU-minutes."]}}